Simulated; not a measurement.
{"formula": "C14H12F12I2N2", "space_group": "P-1", "property": "band gap under pressure", "method": {"name": "r²SCAN+rVV10, from cells of slightly less and more volume with the shape and atoms relaxed, at 0 K", "program": "dft", "known_error": "In our tests of r²SCAN on nine mostly stiff crystals without moments, the gap's dE/d ln V was on average 1.0 eV from the measured one and its dE/dP 7 meV per GPa, though a soft crystal's error per GPa can be many times that."}, "notes": ["Its molecules, chains or layers are only weakly bound to one another, so the modulus, and any slope per GPa, is rough.", "The slopes leave out spin–orbit coupling, which can change them.", "The remaining notes are on the crystal's structure and ground state.", "In a crystal of molecules, the gap in r²SCAN+rVV10 was typically 35 to 45% narrower than by G₀W₀ in our tests.", "With spin–orbit coupling a gap in r²SCAN+rVV10 is usually too narrow, so it needn't be nearer the real one than the gap without."], "caution": "Some of these results are doubtful; see the notes after them.", "values": {"gap_slope_with_pressure_meV_per_GPa": -74.6, "gap_slope_with_log_volume_eV": 0.81, "least_direct_gap_slope_with_log_volume_eV": 0.8, "hydrostatic_bulk_modulus_GPa": 10.9}, "structure": {"cell": {"a": 5.076, "b": 9.564, "c": 10.33, "alpha": 78.3, "beta": 78.11, "gamma": 83.32}, "sites": [["C", "2i", 0.0034, 0.092, 0.2793], ["C", "2i", 0.0664, 0.9776, 0.9334], ["C", "2i", 0.1404, 0.0479, 0.1452], ["C", "2i", 0.198, 0.1236, 0.3519], ["C", "2i", 0.2526, 0.6151, 0.2856], ["C", "2i", 0.3853, 0.5142, 0.0604], ["C", "2i", 0.4806, 0.5796, 0.1685], ["H", "2i", 0.1172, 0.9924, 0.656], ["H", "2i", 0.1363, 0.8127, 0.737], ["H", "2i", 0.1957, 0.0602, 0.8722], ["H", "2i", 0.1992, 0.8798, 0.9526], ["H", "2i", 0.2676, 0.1315, 0.0859], ["H", "2i", 0.2739, 0.951, 0.165], ["N", "2i", 0.3591, 0.1495, 0.4059], ["I", "2i", 0.4093, 0.7165, 0.4207], ["F", "2i", 0.0617, 0.7054, 0.2322], ["F", "2i", 0.1394, 0.4946, 0.3515], ["F", "2i", 0.1912, 0.6047, 0.0104], ["F", "2i", 0.2807, 0.3893, 0.1221], ["F", "2i", 0.332, 0.5136, 0.7793], ["F", "2i", 0.4064, 0.2975, 0.8939]], "relaxed_in": "r²SCAN+rVV10", "starting_structure": "a measured one from the Crystallography Open Database"}, "ground_state": {"method": "r²SCAN+rVV10", "program": "dft", "energy_above_hull_meV_per_atom": 325, "band_gap_eV": 4.22, "band_gap_with_spin_orbit_eV": 4.06, "magnetic_order": "none"}, "notes_on_the_results": {"notes": ["With 2% less and more volume (steps of 0.02 in ln V), and the shape and atoms relaxed, the pressure changes by +0.24 and −0.20 GPa, which is a bulk modulus of 10.9 GPa. Each 1% of volume changes a by 0.39%, b by 0.39% and c by 0.12%, and the angles too.", "The r²SCAN+rVV10 gap changes by −17 meV when squeezed and by +15 meV when stretched, so dE/d ln V is 0.81 eV and dE/dP is −74.6 meV per GPa.", "The gap stays direct, so the least direct gap has nearly the same slope.", "A slope of under 1 eV in the volume is within the method's error, so even its sign is unsure.", "The remaining notes are on the crystal's structure and ground state.", "Its volume ends 6% smaller than in the measured structure from which it began. The calculation leaves out thermal and zero-point expansion."]}, "run_times": {"this_property": ["r²SCAN+rVV10 relaxation in a fixed cell, 11 runs (42 atoms, 84 k-points): from 29 s (1 step) to 5.9 min (7 steps) on 16 vCPUs (Intel Xeon), summing to 18 min.", "r²SCAN+rVV10 single point with band energies, 3 runs (42 atoms, 20 k-points): from 12 s (bands at 42 k-points) to 31 s (bands at 41 k-points) on 16 vCPUs (Intel Xeon), summing to 61 s.", "Together these used 5.1 vCPU-hours."]}}